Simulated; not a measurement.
{"formula": "AgFe3(CO3)4", "space_group": "R32", "property": "phonon spectrum", "method": {"name": "harmonic phonons by finite displacements in r²SCAN+U", "program": "Our DFT code for the forces and phonopy 4.13 for the interpolation, with our own scripts for the force constants and sums", "known_error": "In our tests of r²SCAN, 11 of 136 crystals with a measured structure had an imaginary mode, and in 7 crystals whose lowest mode was at 20i to 73i cm⁻¹, VASP's lay within 9 cm⁻¹ of it."}, "notes": ["The force constants are from frozen waves at 6 distinct wavevectors, on a superlattice that is at least 12 Å across.", "Its magnetic state has less symmetry than its space group, as has any distortion that comes with it, which can split modes, and where it makes two kinds of one named point, the softer is listed.", "The electrons are smeared by 0.15 eV, which weakens any anomaly that comes from the Fermi surface.", "The zone's boundary is listed only where a wave doubles the cell.", "r²SCAN can invent an imaginary mode in a magnetic metal: in our test it gave a stable ferromagnet (hcp Co) a large one, in two programs.", "The k-points can move a metal's low modes far: in our tests a denser mesh raised one by half in one metal, and made a large imaginary one real in another.", "The dispersion's lines are in the reciprocal axes of the conventional cell, and run from Γ up to the wave that doubles the primitive cell. A point with * is interpolated, which is least sure for the lowest branches, and can make a real mode imaginary. The moments make some equivalent directions unlike. Each line is only one of those, and its indices don't say which.", "A negative frequency is an imaginary one.", "Wavevectors q are in the reciprocal axes of the conventional cell. After ≡ comes the shortest equivalent one.", "The remaining notes are on the crystal's structure and ground state.", "r²SCAN+U can choose the wrong magnetic order, or give one to a crystal that really has none."], "caution": "Some of these results are doubtful; see the notes after them.", "values": {"has_imaginary_modes": null, "most_imaginary_frequency_cm-1": null, "most_imaginary_at": null, "highest_frequency_cm-1": null, "optical_frequencies_at_gamma_cm-1": null, "frequencies_at_zone_boundary_cm-1": null, "dispersion_cm-1": null, "density_of_states": null, "mean_frequency_cm-1": null, "zero_point_energy_meV_per_atom": null, "vibrational_entropy_J_per_K_mol_atoms": null, "isochoric_heat_capacity_J_per_K_mol_atoms": null}, "structure": {"cell": {"a": 9.571, "c": 7.894}, "sites": [["Ag", "3a", 0, 0, 0], ["Fe", "9d", 0.5423, 0, 0], ["C", "3b", 0, 0, 0.5], ["C", "9e", 0.4565, 0, 0.5], ["O", "9e", 0.5925, 0, 0.5], ["O", "9e", 0.8659, 0, 0.5], ["O", "18f", 0.0071, 0.2075, 0.1913]], "relaxed_in": "r²SCAN+U (U = 2.5 eV on Fe)", "starting_structure": "a calculated one from the Alexandria database"}, "ground_state": {"method": "r²SCAN+U", "program": "our DFT code", "energy_above_hull_meV_per_atom": 28, "magnetic_order": "antiferromagnetic"}, "notes_on_the_results": {"notes": ["The imaginary modes weren't calculated again with more k-points, although too few can make one where the bands are steep.", "There are imaginary modes at 5 of the 6 wavevectors that were calculated. The lowest calculated mode is 552i cm⁻¹ at q = (0, 0, 3/2) ≡ (0, 1, 1/2). It has 83% of its kinetic energy on O and 17% on Fe. O moves furthest. So the crystal, as calculated, would distort at 0 K. But the noise in the force constants is put at 0.10 eV/Å², far above the usual. With a Hubbard U that can mean that the slightest shifts rearrange the electrons, so that the forces aren't proportional to them. The size of that frequency then means little.", "The sums over the modes don't count as values, since they need every mode to be real. With every imaginary mode, which is 3.3% of all, taken as a real one of the same size, the sums over the zone give a mean frequency of 522 cm⁻¹, a zero-point energy of 97.0 meV per atom, and at 298 K an entropy of 19.1 and a heat capacity of 16.1 J/(K·mol of atoms). The lowest gap in the spectrum runs from 378 to 673 cm⁻¹.", "With a Hubbard U, so large an imaginary mode, beside unusually noisy force constants, may mean that the electrons' calculated state is itself unstable, or nearly so, to an order of charges or orbitals that its cell or symmetry leaves out. It then doesn't show that the real crystal distorts. So none of its frequencies counts as a value.", "It's calculated as a metal, without LO–TO splitting, so if the real crystal has a gap, the top of each band of modes may be too low.", "The forces are those of its calculated antiferromagnetic order at 0 K.", "The remaining notes are on the crystal's structure and ground state.", "The ground state's Fermi level lies about 0.2 eV above a gap of about 0.6 eV, with 4 electrons between them for every 40 atoms, and less than 0.1 eV below a gap of about 2.1 eV, with 2 holes between them for every 40 atoms. A functional without exact exchange, or a high symmetry, can spread out a carrier that the real crystal traps.", "The crystal comes out as a metal with its U, which suits insulators: a U favours moments, and an order of charges or orbitals that would open a gap can be missed."]}, "run_times": {"this_property": ["Our DFT code, r²SCAN+U single point, 282 runs (spin-polarised): from 1.7 min (40 atoms, 96 k-points) to 28 min (80 atoms, 48 k-points) on 16 vCPUs, summing to 42 h.", "phonopy, phonon spectrum and thermal properties from given force constants (20 atoms): 2 s on 4 vCPUs (AMD EPYC).", "phonopy, phonon density of states from given force constants (20 atoms): 2 s on 4 vCPUs (AMD EPYC).", "phonopy, phonon dispersion from given force constants (20 atoms): 2 s on 4 vCPUs (AMD EPYC).", "Together these used 672 vCPU-hours."]}}